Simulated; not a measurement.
{"series": "on bare Pt(111): first WL₆ dissociates at its bond to L; and in this step the fragment gives L to the face", "what_changes": "the ligand L", "about": "These values are gathered from the members' own records, and the series may have further members that aren't given here. A pair of members is compared in the methods that have both. The methods disagree on it if two put it in opposite orders, each by more than any stated margin, and it's otherwise too close to tell if one is within that margin. Signs are counted likewise. A percentage is null where the mean size is within the margin. Agreement between methods doesn't show that they're right.", "quantities": [{"quantity": "the barrier from the lowest earlier minimum on the surface to the saddle, in eV", "methods_and_checks": ["Plane-wave PAW DFT on slabs in the DFT code, with no zero-point terms. A learned potential proposed the structures, r²SCAN+rVV10 converged them, and any other method is a single point on those. This sort of step hasn't been checked against measurements. Where 17 of our saddles' energies from the gas were set against experiments, mostly for small molecules on silicon and metals, r²SCAN+rVV10 was off by 0.38 eV on average (70% of their mean size), and too low in 16. On the same structures the error was 0.30 eV (55%) in rev-vdW-DF2, 0.28 eV (51%) in RPBE. RPBE has no dispersion term, so can put a state that dispersion binds, as it does a large adsorbed molecule, far too high. The methods' agreement is therefore also counted without it."], "members": [{"member": "CO", "note": "Its own record lists a doubt.", "r²SCAN+rVV10": 0.18, "rev-vdW-DF2": 0.21, "RPBE": 0.11}, {"member": "F", "note": "Its own record lists a doubt.", "r²SCAN+rVV10": 0.81, "rev-vdW-DF2": 0.9, "RPBE": 1.13}], "agreement": {"margin": 0.03, "all methods but RPBE": {"on_each_member's_sign": {"agree": 2, "disagree": 0}, "on_each_pair's_order": {"agree": 1, "disagree": 0}}, "all methods": {"on_each_member's_sign": {"agree": 2, "disagree": 0}, "on_each_pair's_order": {"agree": 1, "disagree": 0}}, "rev-vdW-DF2 against r²SCAN+rVV10": {"on_each_member's_sign": {"agree": 2, "disagree": 0}, "on_each_pair's_order": {"agree": 1, "disagree": 0}, "mean_difference": 0.06, "mean_absolute_difference_as_percent_of_the_mean_size": 12.1, "mean_absolute_difference_in_changes_between_members_as_percent_of_their_mean_size": 9.5}, "RPBE against r²SCAN+rVV10": {"on_each_member's_sign": {"agree": 2, "disagree": 0}, "on_each_pair's_order": {"agree": 1, "disagree": 0}, "mean_difference": 0.125, "mean_absolute_difference_as_percent_of_the_mean_size": 39.4, "mean_absolute_difference_in_changes_between_members_as_percent_of_their_mean_size": 61.9}}}, {"quantity": "the largest rise on the whole way from the reactants to the products, any desorption included, in eV", "methods_and_checks": ["Plane-wave PAW DFT on slabs in the DFT code, with no zero-point terms. A learned potential proposed the structures, r²SCAN+rVV10 converged them, and any other method is a single point on those. This sort of step hasn't been checked against measurements. Where 17 of our saddles' energies from the gas were set against experiments, mostly for small molecules on silicon and metals, r²SCAN+rVV10 was off by 0.38 eV on average (70% of their mean size), and too low in 16. On the same structures the error was 0.30 eV (55%) in rev-vdW-DF2, 0.28 eV (51%) in RPBE. RPBE has no dispersion term, so can put a state that dispersion binds, as it does a large adsorbed molecule, far too high. The methods' agreement is therefore also counted without it."], "members": [{"member": "CO", "note": "Its own record lists a doubt.", "r²SCAN+rVV10": 0.18, "rev-vdW-DF2": 0.21, "RPBE": 0.11}, {"member": "F", "note": "Its own record lists a doubt.", "r²SCAN+rVV10": 0.81, "rev-vdW-DF2": 0.9, "RPBE": 1.13}], "agreement": {"margin": 0.03, "all methods but RPBE": {"on_each_member's_sign": {"agree": 2, "disagree": 0}, "on_each_pair's_order": {"agree": 1, "disagree": 0}}, "all methods": {"on_each_member's_sign": {"agree": 2, "disagree": 0}, "on_each_pair's_order": {"agree": 1, "disagree": 0}}, "rev-vdW-DF2 against r²SCAN+rVV10": {"on_each_member's_sign": {"agree": 2, "disagree": 0}, "on_each_pair's_order": {"agree": 1, "disagree": 0}, "mean_difference": 0.06, "mean_absolute_difference_as_percent_of_the_mean_size": 12.1, "mean_absolute_difference_in_changes_between_members_as_percent_of_their_mean_size": 9.5}, "RPBE against r²SCAN+rVV10": {"on_each_member's_sign": {"agree": 2, "disagree": 0}, "on_each_pair's_order": {"agree": 1, "disagree": 0}, "mean_difference": 0.125, "mean_absolute_difference_as_percent_of_the_mean_size": 39.4, "mean_absolute_difference_in_changes_between_members_as_percent_of_their_mean_size": 61.9}}}, {"quantity": "the reaction energy, in eV", "methods_and_checks": ["Plane-wave PAW DFT on slabs in the DFT code, with no zero-point terms. A learned potential proposed the structures, r²SCAN+rVV10 converged them, and any other method is a single point on those. This sort of step hasn't been checked against measurements. Where 17 of our saddles' energies from the gas were set against experiments, mostly for small molecules on silicon and metals, r²SCAN+rVV10 was off by 0.38 eV on average (70% of their mean size), and too low in 16. On the same structures the error was 0.30 eV (55%) in rev-vdW-DF2, 0.28 eV (51%) in RPBE. RPBE has no dispersion term, so can put a state that dispersion binds, as it does a large adsorbed molecule, far too high. The methods' agreement is therefore also counted without it."], "members": [{"member": "CO", "note": "Its own record lists a doubt.", "r²SCAN+rVV10": -0.18, "rev-vdW-DF2": -0.2, "RPBE": -0.39}, {"member": "F", "note": "Its own record lists a doubt.", "r²SCAN+rVV10": 0.73, "rev-vdW-DF2": 0.81, "RPBE": 0.99}], "agreement": {"margin": 0.03, "all methods but RPBE": {"on_each_member's_sign": {"agree": 2, "disagree": 0}, "on_each_pair's_order": {"agree": 1, "disagree": 0}}, "all methods": {"on_each_member's_sign": {"agree": 2, "disagree": 0}, "on_each_pair's_order": {"agree": 1, "disagree": 0}}, "rev-vdW-DF2 against r²SCAN+rVV10": {"on_each_member's_sign": {"agree": 2, "disagree": 0}, "on_each_pair's_order": {"agree": 1, "disagree": 0}, "mean_difference": 0.03, "mean_absolute_difference_as_percent_of_the_mean_size": 11.0, "mean_absolute_difference_in_changes_between_members_as_percent_of_their_mean_size": 11.0}, "RPBE against r²SCAN+rVV10": {"on_each_member's_sign": {"agree": 2, "disagree": 0}, "on_each_pair's_order": {"agree": 1, "disagree": 0}, "mean_difference": 0.025, "mean_absolute_difference_as_percent_of_the_mean_size": 51.6, "mean_absolute_difference_in_changes_between_members_as_percent_of_their_mean_size": 51.6}}}]}